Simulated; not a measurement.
{"formula": "TiCoSi", "space_group": "Pnma", "property": "orbital make-up of the electronic states", "method": {"name": "r²SCAN, with Löwdin's projections of the states", "program": "our DFT code", "known_error": "In our tests on 61 crystals, our DFT code and VASP agreed within 0.05 eV on a centre and 1 point on a share nine times in ten, but another choice of orbitals often changes a share by 10 to 60% of itself, and typically moves a centre by 0.1 eV, or by 0.3 for an early metal's d and 0.7 for a metal's p."}, "notes": ["Our DFT code projects the states on free atoms' orbitals, made orthogonal by Löwdin's method, and our own script averages over energy, so counts and shares are approximate.", "A shell's centre is the mean energy of the middle 80% of its filled states, over all its element's atoms, and its marks are the means around their 10% and 90% points. Its count includes its share of the bonds, so a formally empty shell has one too.", "Energies are from the Fermi level, and states are counted down to −12 eV, or −17 for Ti 3d and Si 3p. A shell may have gaps between its marks, so its centre is a mean and needn't be a level. Weight in a distant band can pull a mark far out, and the centre too.", "Densities of states are of both spins, and are converged to about 5%, except beside narrow peaks and in dips. Those at the Fermi level are averaged over about 0.1 eV, so beside a steep edge they take in its tail.", "The rest of the states lies in shells that aren't named, such as most elements' outer s, or in no orbital, as between the atoms. Most metals' empty p shells aren't projected on, so their neighbours' counts and shares take in part of that weight.", "The remaining notes are on the crystal's structure and ground state.", "r²SCAN can give a metal moments that are too large, or that the real one lacks, and can choose the wrong order."], "caution": "The crystal's structure or ground state is in some doubt; see the notes after the results.", "values": {"filled_shells": {"Ti 3d": {"electrons_per_atom": 2.9, "centre_eV": -2.05, "lower_mark_eV": -5.5, "upper_mark_eV": -0.4}, "Co 3d": {"electrons_per_atom": 8.0, "centre_eV": -2.15, "lower_mark_eV": -4.0, "upper_mark_eV": -0.8}, "Si 3p": {"electrons_per_atom": 3.2, "centre_eV": -3.65, "lower_mark_eV": -5.7, "upper_mark_eV": -1.2}}, "states_at_the_fermi_level_per_eV_per_atom": 0.45, "mean_states_per_eV_per_atom_in_ranges_from_the_fermi_level": {"−1.5 to 0 eV": 0.95, "−0.3 to 0 eV": 0.55, "0 to 0.3 eV": 0.43, "0 to 1.5 eV": 0.72}, "shares_at_the_fermi_level_percent": {"Ti 3d": 53, "Co 3d": 36, "Si 3p": 7, "the rest": 4}, "states_at_the_fermi_level_per_eV_per_atom_of_its_element": {"Ti 3d": 0.71, "Co 3d": 0.48, "Si 3p": 0.098}}, "structure": {"cell": {"a": 6.064, "b": 3.732, "c": 6.822}, "sites": [["Ti", "4c", 0.0109, 0.25, 0.1922], ["Co", "4c", 0.1498, 0.25, 0.5626], ["Si", "4c", 0.276, 0.25, 0.8856]], "relaxed_in": "r²SCAN", "starting_structure": "a calculated one from the Materials Project"}, "ground_state": {"method": "r²SCAN", "program": "our DFT code", "energy_above_hull_meV_per_atom": 0, "magnetic_order": "ferromagnetic"}, "notes_on_the_results": {"notes": ["Within 1.5 eV of the Fermi level the density of states, per eV and atom and averaged over about 0.1 eV, is highest (1.54) at the lower end of that range. Within 1.5 eV of the Fermi level it is lowest (0.40) at +0.10 eV.", "The remaining notes are on the crystal's structure and ground state.", "Learned potentials relaxed some other structures of this formula and put them higher, and DFT didn't calculate them, so one may still be lower."]}, "run_times": {"this_property": ["Our DFT code, r²SCAN single point with density of states (12 atoms, 300 k-points, 1,980-point k-mesh for the density of states, spin-polarised): 2.1 min on 16 vCPUs (Intel Xeon)."]}}